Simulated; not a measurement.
{"formula": "HfCrZn4", "space_group": "F-43m", "property": "relaxed structure and formation energy", "method": {"name": "r²SCAN", "program": "dft", "known_error": "On magnetic metals in our tests, it missed measured formation enthalpies by 0.08 eV per atom and volumes by 2% on average. Its competing phases and elements may have used any of our builds. Put on one zero, their energies agreed within 0.13 meV per atom in nine of ten, but about one magnetic run in fifty ended in another state."}, "notes": ["A learned potential took the relaxation's first steps, and DFT finished it. No distortion of lower symmetry was looked for, except any that an order of spins or orbitals brings, so the crystal may be unstable against one.", "The values with spin–orbit coupling rest on a further run, with no atom moved and the spins started along c. All the others leave it out.", "The hull is built from a list of measured and predicted phases of these elements, in the same method. Most of those were relaxed by a learned potential and then loosely by DFT, which in a few left the potential's cell as it was.", "In our tests the cohesive energies of 22 transition metals missed by 0.4 eV per atom on average, and a compound carries its elements' errors in proportion.", "The states at the Fermi level are averaged over about 0.1 eV.", "Our list of phases has no other structure of this formula, so none was compared.", "r²SCAN puts the magnetic metals Cr, Fe and Co too low in energy beside many of their compounds, so one that has been made can seem unstable, most of all where that element is among its competing phases. In our tests, the formation energies of CoSb, Co₂P, Zr₂Co, HfCo₂, FeGe, FeSi and Cr₃Si lay about 0.1 to 0.2 eV per atom above measured ones, but those of Pt's alloys with Cr or Fe (CrPt₃, FePt, FePt₃ and Fe₃Pt) lay about as far below.", "r²SCAN can give a metal moments that are too large, or that the real one lacks, and can choose the wrong order."], "structure": {"cell": {"a": 7.096}, "sites": [["Hf", "4a", 0, 0, 0], ["Cr", "4c", 0.25, 0.25, 0.25], ["Zn", "16e", 0.6246, 0.6246, 0.6246]], "relaxed_in": "r²SCAN", "before_relaxation": {"source": "a calculated one from the Alexandria database", "space_group": "F-43m", "cell": {"a": 7.137}, "sites": [["Hf", "4a", 0, 0, 0], ["Cr", "4c", 0.25, 0.25, 0.25], ["Zn", "16e", 0.6246, 0.6246, 0.6246]]}}, "values": {"formation_energy_eV_per_atom": -0.131, "energy_above_hull_meV_per_atom": 70, "cohesive_energy_eV_per_atom": 2.75, "band_gap_eV": 0.0, "states_at_fermi_level_per_eV_per_atom": 0.64, "unenhanced_sommerfeld_coefficient_mJ_per_K2_per_mol_of_atoms": 1.51, "density_g_per_cm3": 9.14, "volume_Å3_per_atom": 14.89, "magnetic_order": "ferromagnetic", "kind_of_order_is_decided_in_this_method": true, "net_moment_μB_per_formula_unit": 2.0, "formation_energy_with_spin_orbit_eV_per_atom": -0.131, "band_gap_with_spin_orbit_eV": 0.0, "states_at_fermi_level_with_spin_orbit_per_eV_per_atom": 0.64, "dimensions_of_bonding": 3, "is_polar": false, "nearest_neighbours_Å": {"Zn–Zn": 2.5, "Cr–Zn": 2.94, "Hf–Zn": 2.94}, "neighbours": {"Hf": "12 Zn at 2.94 Å and 4 Cr at 3.07 Å", "Cr": "12 Zn at 2.94 Å and 4 Hf at 3.07 Å", "Zn": "6 Zn (3 at 2.50 and 3 at 2.52 Å), 3 Cr at 2.94 Å and 3 Hf at 2.94 Å [icosahedron]"}, "lowest_mixture_of_other_formulas": [{"formula": "CrZn2", "space_group": "P6_3/mmc", "share_of_atoms": 0.5, "formation_energy_eV_per_atom": -0.114, "structure_is_by_analogy": true}, {"formula": "HfZn2", "space_group": "Fd-3m", "share_of_atoms": 0.5, "formation_energy_eV_per_atom": -0.288, "structure_is_from": "the Materials Project"}], "energy_above_that_mixture_meV_per_atom": 70}, "notes_on_the_results": {"notes": ["The formation energy is relative to hcp Hf, antiferromagnetic bcc Cr and hcp Zn."]}, "run_times": {"relaxation_and_ground_state": ["The learned potential PET-OMat, first guess at the structure, which DFT may not use (6 atoms): 9 s on 4 vCPUs (AMD EPYC).", "r²SCAN single point, 2 runs (6 atoms, spin-polarised): 10 s (5×5×5 k-mesh) and 12 s (7×7×7 k-mesh, light settings) on 4 vCPUs (AMD EPYC).", "r²SCAN relaxation (6 atoms, 432 k-points, spin-polarised, 4 steps): 10 s on 4 vCPUs (AMD EPYC).", "r²SCAN relaxation, 2 runs (spin-polarised): 16 s (12 atoms, 256 k-points, 4 steps) and 36 s (24 atoms, 128 k-points, 5 steps) on 16 vCPUs (AMD EPYC).", "r²SCAN single point, 6 runs (spin-polarised): from 6 s (6 atoms, 7×7×7 k-mesh, light settings) to 23 s (12 atoms, 216 k-points, light settings) on 4 vCPUs (AMD EPYC), summing to 78 s.", "r²SCAN single point, 4 runs (spin-polarised): from 15 s (12 atoms, 500 k-points) to 21 s (24 atoms, 128 k-points, light settings) on 16 vCPUs (AMD EPYC), summing to 72 s.", "r²SCAN single point with band energies, 3 runs (6 atoms, 1,024 k-points, spin-polarised): from 15 s (bands at 23 k-points) to 30 s (bands at 96 k-points) on 4 vCPUs (AMD EPYC), summing to 61 s.", "r²SCAN single point with density of states (6 atoms, 6×6×6 k-mesh, 12×12×12 k-mesh for the density of states, spin-polarised): 14 s on 4 vCPUs (AMD EPYC).", "r²SCAN+SOC single point with density of states (6 atoms, 6×6×6 k-mesh, 12×12×12 k-mesh for the density of states): 28 s on 16 vCPUs (AMD EPYC).", "Together these used 53 vCPU-minutes."]}}